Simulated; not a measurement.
{"property": "adsorption energy", "adsorbate": "Ga(NMe2)3", "adsorbate_name": "tris(dimethylamido)gallium", "adsorbate_formula": "C6H18GaN3", "surface": "bare wurtzite ZnO(10-10)", "series": ["Adsorption of compounds of Ga on bare wurtzite ZnO(10-10), changing the ligands", "Adsorption of Ga(NMe2)3 on bare oxides, changing the oxide"], "definition": "The energy of the slab with one adsorbate, less those of the relaxed clean slab and the free adsorbate, so that a negative one means binding. It has no zero-point, thermal or spin–orbit term.", "method": "Plane-wave PAW DFT, with a dipole correction and Gaussian smearing of 0.01 eV, extrapolated to none. r²SCAN+rVV10 relaxed the slabs at a cutoff of 570 eV with the Γ point. rev-vdW-DF2, RPBE-D3, HSE06-D3 and ωB97M-V are self-consistent single points on those structures, at 510 eV (570 for ωB97M-V). D3 is the dftd3 library's, with zero damping for RPBE and Becke–Johnson damping for HSE06. The free adsorbate is in a box, at Γ, relaxed from a conformer that the learned potential OrbMol chose. The DFT code's cutoffs are the middle of a smooth edge, and its single points have its search for lower electronic states. The slab's runs have no spin, and that with the adsorbate was tested for a magnetic state.", "slab": "The slab was cut from the bulk crystal, with 4 bilayers, of which the lowest 2 are held. Its back is bare and relaxed. Its cell has 64 Zn and 64 O, and one adsorbate on one side, which is 0.75 per nm².", "search": "The learned potential PET-MAD with D3 and another learned potential proposed poses from 240 starts and 48 further moves. DFT took a few steps in 10 trials, and went on to relax 3. The search was for the whole molecule, and didn't look for its reactions, whose products may lie much lower. Starts were put in contact, so a barrier may lie between the gas and a structure here.", "known_errors": "Against 25 measured energies of small molecules on bare MgO, TiO₂ and ZnO, r²SCAN+rVV10 passed our check. It missed them by 0.12 eV on average (20% of their mean), always binding too strongly, and changes between like cases by 0.08 eV (23%). The other methods' errors in the energies were 9% in rev-vdW-DF2, 17% in RPBE-D3, 24% in HSE06-D3 and 19% in ωB97M-V. None of those adsorbates had Ga, so this case counts as unchecked. In 76 adsorptions of molecules on silicon and, less often, its oxide and nitride, mostly weak ones, the mean differences from our values corrected to CCSD(T) were 8% (0.05 eV) for r²SCAN+rVV10, 10% for rev-vdW-DF2, 12% for ωB97M-V, 15% for RPBE-D3 and 17% for HSE06-D3. In 70 random cases, two searches that were at least as thorough as this one differed by over 0.05 eV in five (by up to 1.2 eV, or about 50%), and in a sixth only one of them found a minimum with the molecule whole. So a lower structure is missed in a few per cent or more. In 25 cases, 1.3 to 2 times the area moved the energy by 0.02 eV on average (1%), and 0.19 at most. In 27 cases on nine crystalline faces, a slab half as thick again moved it by 0.01 eV on average (1%) and 0.08 at most, but on rutile TiO₂(110) the thickness moved it by up to 0.3 eV (12%).", "notes": ["The energies count from a single molecule, but its vapour can be largely dimers or larger clusters, from which it would bind less strongly."], "adsorption_energy_eV": {"r²SCAN+rVV10": -3.46, "rev-vdW-DF2": -2.92, "RPBE-D3": -3.37, "HSE06-D3": -3.41, "ωB97M-V": -3.47}, "agreement": "The 5 functionals agree on the sign. They span 0.55 eV, or 16% of r²SCAN+rVV10's value.", "log10_of_the_desorption_rate_per_s": {"about": "Only an estimate, which takes the binding energy for the barrier. Its prefactor of 1e16 per second is assumed, and could be off by two or three powers of ten. Each 0.1 eV of error in the energy is about another, and r²SCAN+rVV10 mostly binds too strongly, so the true rate is probably higher, and may lie outside the range. A reaction may come first.", "150 °C": {"r²SCAN+rVV10": -25, "range_over_the_functionals": [-25, -19]}, "300 °C": {"r²SCAN+rVV10": -14, "range_over_the_functionals": [-15, -10]}}, "in_r²SCAN+rVV10": {"geometry": {"about": "A bond here is a distance within 0.4 Å of the sum of two covalent radii, or 0.3 Å with H.", "binding": "Its Ga is bonded to 1 O of the surface; 2 of its N are each bonded to 1 Zn of the surface.", "bonds_to_the_surface": {"adsorbate Ga (which had bonds to 3 N) to surface O (which had bonds to 3 Zn)": {"ang": [1.91], "bond_index_ICOBI": [0.6]}, "adsorbate N (which had bonds to 2 C and 1 Ga) to surface Zn (which had bonds to 3 O)": {"ang": [2.06, 2.12], "bond_index_ICOBI": [0.26, 0.25]}}, "height_of_its_lowest_Ga_over_the_outermost_O_ang": 1.81, "its_most_changed_bonds_free_and_adsorbed_ang": {"Ga–N": [[1.815, 2.011], [1.815, 1.99], [1.815, 1.866]], "C–N": [[1.443, 1.479], [1.443, 1.475], [1.443, 1.473], [1.443, 1.471]], "C–H": [[1.1, 1.111], [1.091, 1.084], [1.101, 1.095], [1.091, 1.096]]}, "largest_move_in_the_slab_but_for_H_ang": {"Zn": 0.56}, "shortest_distance_to_its_periodic_images_ang": 3.16}, "parts_of_the_energy_eV": {"straining_the_slab": 1.06, "straining_the_adsorbate": 1.38, "between_its_periodic_images_without_the_slab": 0.0, "joining_the_two_in_those_shapes": -5.9}, "rVV10's_term_within_the_whole_eV": -0.83, "bader_charges_e": {"net_on_the_adsorbate's_atoms": 0.16, "at_its_closest_bonds_before_and_after": {"adsorbate Ga (which had bonds to 3 N)": [1.65, 1.73], "surface O (which had bonds to 3 Zn)": [-1.24, -1.31], "adsorbate N (which had bonds to 2 C and 1 Ga)": [-1.27, -1.2], "surface Zn (which had bonds to 3 O)": [1.25, 1.26]}}, "dipole_of_the_free_adsorbate_debye": 0.01, "shift_of_the_vacuum_level_on_adsorption_eV": -0.88, "structure": {"about": "In Å, from the slab's nearest atom, with z along the outward normal.", "cell_ang": [[12.903, 0.0, 0.0], [0.0, 10.392, 0.0], [0.0, 0.0, 33.0]], "adsorbate": ["Ga 0.36 0.29 1.85", "C 2.71 1.91 2.21", "N 1.99 0.73 2.65", "C 2.92 -0.23 3.20", "H 3.48 1.65 1.46", "H 2.03 2.66 1.79", "H 3.23 2.39 3.05", "H 2.40 -1.01 3.74", "H 3.58 0.28 3.92", "H 3.57 -0.68 2.43", "C -2.11 1.85 2.10", "N -0.64 2.01 2.03", "C -0.27 2.85 3.18", "H -2.60 2.84 2.00", "H -2.41 1.47 3.08", "H -2.50 1.17 1.35", "H -0.60 2.38 4.12", "H 0.80 3.01 3.25", "H -0.77 3.82 3.09", "C -1.64 -1.70 2.59", "N -0.24 -1.60 2.13", "C 0.57 -2.57 2.88", "H -2.28 -1.02 2.02", "H -1.73 -1.46 3.66", "H -2.01 -2.73 2.45", "H 1.60 -2.57 2.52", "H 0.17 -3.58 2.74", "H 0.58 -2.35 3.96"], "nearest_atoms_of_the_slab": ["O 0.00 0.00 0.00", "Zn -0.10 -2.02 0.12", "O -3.25 -0.22 -0.01", "Zn -0.16 3.01 0.22", "Zn 3.12 3.24 -0.25", "O 3.15 -0.23 -0.06", "Zn -3.29 3.27 -0.31", "Zn -1.70 0.48 -0.90", "O 1.47 2.46 -0.85", "O -1.70 2.42 -0.93", "Zn -3.29 -2.05 -0.35", "O 4.73 2.41 -0.91", "Zn 4.78 0.44 -0.79", "O -3.30 5.08 0.06", "Zn 1.64 0.52 -0.95", "Zn 3.11 -2.05 -0.34", "O 3.13 5.07 0.07", "O -0.10 4.92 0.15", "Zn -4.88 0.44 -0.77", "O -1.61 -2.78 -0.86", "O 1.43 -2.79 -0.83", "O -4.91 2.41 -0.90", "O 6.39 -0.14 0.06", "Zn 6.36 3.21 -0.32", "Zn -1.62 -4.78 -0.73", "Zn 1.45 -4.80 -0.71"]}}, "orbital_levels_from_the_vacuum_eV": {"about": "A thin slab's edges differ from a thick crystal's, and may be those of either face. An empty level within 1.2 eV of the vacuum is left out.", "r²SCAN+rVV10": {"clean_slab_over_the_whole_zone": {"highest_filled": -5.9, "lowest_empty": -4.64}, "free_adsorbate": {"highest_filled": -4.7}, "with_the_adsorbate_on_the_mesh": {"highest_filled": -4.74, "lowest_empty": -3.73, "shares_of_those_on_the_adsorbate": [0.93, 0.02]}}, "HSE06": {"clean_slab_over_the_whole_zone": {"highest_filled": -6.7, "lowest_empty": -4.16}, "free_adsorbate": {"highest_filled": -5.37}, "with_the_adsorbate_on_the_mesh": {"highest_filled": -5.35, "lowest_empty": -3.31, "shares_of_those_on_the_adsorbate": [0.95, 0.02]}}}, "runs_below": "They are those on the slab with its adsorbate, and any that ran out of memory. The references' had like inputs, and are left out with their warnings. The first steps were stopped after six on purpose, which the DFT code can call a failure.", "run_times": ["run in the DFT code that needed more memory, 4 runs: 46 to 1,386 s each on 8 vCPUs (AMD EPYC, Intel Xeon).", "relaxations with a learned potential, and not DFT (156 atoms): 46 s on one shared H100.", "search for poses with the learned potential PET-MAD-S 1.6.0 and D3 (156 atoms): 1,788 s on 16 vCPUs (AMD EPYC).", "r²SCAN+rVV10 first steps from several poses in the DFT code, 3 runs (156 atoms): 300 to 570 s each on 8 vCPUs (AMD EPYC).", "r²SCAN+rVV10 relaxation, 2 runs (156 atoms): 89 to 155 s each on 8 vCPUs (AMD EPYC, Intel Xeon).", "r²SCAN+rVV10 single point, 2 runs (156 atoms): 292 to 391 s each on 16 vCPUs (Intel Xeon).", "rev-vdW-DF2 and RPBE single points (156 atoms): 82 s on 8 vCPUs (Intel Xeon).", "HSE06 single point (156 atoms): 500 s on 8 vCPUs (AMD EPYC).", "ωB97M-V single point (156 atoms): 938 s on 16 vCPUs (AMD EPYC)."]}